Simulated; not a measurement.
{"formula": "YGa", "space_group": "Cmcm", "property": "relaxed structure and ground state", "method": {"name": "PBEsol", "program": "dft", "in_general": "The crystal is relaxed with density functional theory in a plane-wave PAW code, using PBEsol, a GGA functional, with spin. DFT starts from a learned potential's guess (PET-MAD or PET-OMat) where that lies near the starting structure, and from the starting structure too where the guess goes far. A few collinear magnetic orders are tried wherever a moment survives, and the relaxation keeps the starting symmetry unless such an order lowers it. All this is at 0 K, for perfectly ordered crystals, without zero-point energy, spin–orbit coupling, a Hubbard U or long-range dispersion forces."}, "structure": {"cell": {"a": 4.276, "b": 10.785, "c": 4.018}, "sites": [["Y", "4c", 0, 0.14, 0.25], ["Ga", "4c", 0, 0.4246, 0.25]], "relaxed_in": "PBEsol", "starting_structure": "a measured one from the Crystallography Open Database", "before_relaxation": {"space_group": "Cmcm", "cell": {"a": 4.302, "b": 10.86, "c": 4.073}, "sites": [["Y", "4c", 0, 0.138, 0.25], ["Ga", "4c", 0, 0.417, 0.25]]}}, "values": {"volume_Å3_per_atom": 23.16, "density_g_per_cm3": 5.69, "formation_energy_eV_per_atom": -0.7, "band_gap_eV": 0.0, "magnetic_order": "none"}, "measured": ["Measured at an unlisted temperature: a = 4.302 Å, b = 10.860 Å and c = 4.073 Å (Schob and Parthé, Acta Crystallographica 19, 214, 1965; COD 2310244). The relaxed volume is 2.6% smaller. In the measured cell, the relaxed fractional coordinates put every atom within 0.09 Å of its measured place."], "notes_on_the_results": {"notes": ["Relaxed YGa: space group Cmcm, 4 atoms in the primitive cell, 23.16 Å³ per atom, 5.69 g/cm³", "Neighbours: Y has 7 Ga (4 at 3.02, 1 at 3.07 and 2 at 3.16 Å) and 6 Y (2 at 3.63 and 4 at 3.77 Å). Ga has 2 Ga at 2.58 Å (102° apart) and 7 Y (4 at 3.02, 1 at 3.07 and 2 at 3.16 Å).", "Formation energy: −0.700 eV per atom, from hcp Y (space group P6_3/mmc) and α-Ga (space group Cmce).", "Magnetism: no moments. No lower state came from starting with parallel or opposed spins.", "Band gap (PBEsol): none, so it is a metal. The density of states at the Fermi level, averaged over about 0.1 eV, is 0.94 per eV per atom."]}, "run_times": {"this_calculation": ["PBEsol single point, 15 runs: from 4 s (4 atoms, 120 k-points, spin-polarised) to 21 s (8 atoms, 256 k-points, spin-polarised, light settings) on 4 vCPUs, summing to 2.4 min.", "PBEsol single point, 2 runs (8 atoms, 192 k-points, spin-polarised, light settings): 4 to 6 s each on 16 vCPUs.", "PBEsol relaxation (4 atoms, 400 k-points, 6 steps): 9 s on 4 vCPUs (AMD EPYC).", "PBEsol relaxation (4 atoms, 2,304 k-points, 5 steps): 9 s on 16 vCPUs (AMD EPYC).", "PBEsol single point with band energies (4 atoms, 480 k-points, bands at 382 k-points): 6 s on 4 vCPUs (AMD EPYC).", "Together these used 15 vCPU-minutes."]}}